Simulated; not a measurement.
{"formula": "C14H15BrO4S", "space_group": "P-1", "property": "spin–orbit splittings at the band edges", "method": {"name": "r²SCAN with spin–orbit coupling", "program": "dft", "known_error": "In our tests on 11 semiconductors with no atom heavier than tellurium, r²SCAN's split-off energies were typically 5% under the measured ones (in Carrier and Wei, arXiv:cond-mat/0403409), while its gaps are usually too narrow, and its spin splittings have had only one test against measurement (Sakano et al., arXiv:1205.3005)."}, "notes": ["The bands, and so the gap, were made self-consistent with spin–orbit coupling, with no atom moved.", "The crystal has an inversion, which with time reversal keeps every level twofold, so no band's spins are split.", "Coordinates of k are in the reciprocal axes of the conventional cell.", "The remaining notes are on the crystal's structure and ground state.", "In a crystal of molecules, the gap in r²SCAN+rVV10 was typically 35 to 45% narrower than by G₀W₀ in our tests."], "structure": {"cell": {"a": 7.883, "b": 9.781, "c": 10.531, "alpha": 70.3, "beta": 82.2, "gamma": 66.19}, "sites": [["C", "2i", 0.0078, 0.3888, 0.2372], ["C", "2i", 0.0214, 0.9861, 0.3075], ["C", "2i", 0.0641, 0.9572, 0.1724], ["C", "2i", 0.0966, 0.2116, 0.2685], ["C", "2i", 0.1381, 0.0565, 0.6212], ["C", "2i", 0.1415, 0.466, 0.2058], ["C", "2i", 0.2537, 0.4774, 0.2862], ["C", "2i", 0.2922, 0.6043, 0.0694], ["C", "2i", 0.3511, 0.695, 0.9554], ["C", "2i", 0.3551, 0.5668, 0.1996], ["C", "2i", 0.4593, 0.2853, 0.8953], ["C", "2i", 0.4777, 0.7523, 0.9747], ["C", "2i", 0.4757, 0.2529, 0.4891], ["C", "2i", 0.4849, 0.6215, 0.219], ["H", "2i", 0.0559, 0.9706, 0.8941], ["H", "2i", 0.0757, 0.5877, 0.6742], ["H", "2i", 0.0887, 0.5626, 0.8466], ["H", "2i", 0.0963, 0.1837, 0.5931], ["H", "2i", 0.0945, 0.8338, 0.1867], ["H", "2i", 0.1772, 0.022, 0.5299], ["H", "2i", 0.1447, 0.9245, 0.3715], ["H", "2i", 0.1836, -0.0165, 0.1245], ["H", "2i", 0.2594, 0.0001, 0.6871], ["H", "2i", 0.3012, 0.7205, 0.8559], ["H", "2i", 0.4187, 0.6977, 0.5494], ["H", "2i", 0.4615, 0.4079, 0.6818], ["H", "2i", 0.4705, 0.1763, 0.1108], ["H", "2i", 0.4768, 0.1739, 0.4361], ["H", "2i", 0.5069, 0.8084, 0.4028], ["O", "2i", 0.0359, 0.8449, 0.7144], ["O", "2i", 0.1651, 0.5402, 0.0731], ["O", "2i", 0.258, 0.5356, 0.5108], ["O", "2i", 0.2612, 0.1322, 0.2802], ["S", "2i", 0.2493, 0.4099, 0.4632], ["Br", "2i", 0.29, 0.1995, 0.8742]], "relaxed_in": "r²SCAN+rVV10", "starting_structure": "a measured one from the Crystallography Open Database"}, "values": {"r²SCAN_gap_without_the_coupling_eV": 3.65, "r²SCAN_gap_with_the_coupling_eV": 3.65, "valence_top_at": "zone-boundary point k = (0.5, 0, −0.5)", "conduction_bottom_at": "zone-boundary point k = (0, 0, 0.5)", "valence_spin_splitting_meV": 0, "valence_spin_splitting_coefficient_α_eV_Å": 0, "conduction_spin_splitting_meV": 0, "conduction_spin_splitting_coefficient_α_eV_Å": 0}, "ground_state": {"method": "r²SCAN+rVV10", "program": "dft", "energy_above_hull_meV_per_atom": 220, "magnetic_order": "none"}, "notes_on_the_results": {"notes": ["Without the coupling, neither edge is a threefold level that lies clear of the other bands, so no split-off energy is given.", "The remaining notes are on the crystal's structure and ground state.", "Its volume ends 7% smaller than in the measured structure from which it began. The calculation leaves out thermal and zero-point expansion."]}, "run_times": {"this_property": ["r²SCAN single point, 2 runs (70 atoms): 15 s (18 k-points) and 24 s (60 k-points) on 16 vCPUs (Intel Xeon).", "r²SCAN single point with band energies, 3 runs (70 atoms, 18 k-points): from 19 s (bands at 30 k-points) to 34 s (bands at 78 k-points) on 16 vCPUs, summing to 81 s.", "r²SCAN+SOC single point with band energies (70 atoms, 18 k-points, with a search for the band edges over many further k-points): 49 s on 16 vCPUs (Intel Xeon).", "Together these used 45 vCPU-minutes."]}}